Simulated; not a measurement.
{"formula": "Sr2P6O17", "space_group": "P2_1", "property": "point defect", "of": {"defect": "Sr vacancy", "site": ["Sr", "2a", 0.19, 0, 0.3784]}, "method": {"name": "r²SCAN supercell at one k-point, searched from several starting structures in PBEsol, corrected for its size, and set against HSE06's band edges", "program": "VASP 6.6.1, with our DFT code for the band edges and the permittivity, and pydefect 0.10.1 for the correction", "known_error": "This sort of defect wasn't checked systematically, but donors' levels deeper than 0.1 eV were 0.4 eV from measured ones on average, and anion vacancies' 0.6 eV, and localised holes were up to 0.8 eV too deep; formation energies were 0.5 eV off for Schottky and Frenkel pairs, nearly all in halides, and a like calculation of neutral oxygen vacancies was 0.8 eV off."}, "notes": ["The remaining notes are on the crystal's structure and ground state.", "The gap in r²SCAN is typically 20 to 30% too narrow, by our tests."], "caution": "Some of these results are doubtful; see the notes after them.", "structure": {"cell": {"a": 7.189, "b": 13.318, "c": 7.204, "beta": 105.33}, "sites": [["Sr", "2a", 0.19, 0, 0.3784], ["Sr", "2a", 0.2155, 0.7143, 0.6716], ["P", "2a", 0.0134, 0.7799, 0.1016], ["P", "2a", 0.2425, 0.4595, 0.0228], ["P", "2a", 0.2592, 0.4911, 0.4466], ["P", "2a", 0.318, 0.2695, 0.4985], ["P", "2a", 0.3243, 0.9666, 0.8817], ["P", "2a", 0.34, 0.1811, 0.8839], ["O", "2a", 0.079, 0.8212, 0.3], ["O", "2a", 0.0946, 0.552, 0.4727], ["O", "2a", 0.1238, 0.1846, 0.8908], ["O", "2a", 0.1443, 0.5239, 0.8617], ["O", "2a", 0.1464, 0.7505, 0.9882], ["O", "2a", 0.1521, 0.3537, 0.031], ["O", "2a", 0.1693, 0.1924, 0.4134], ["O", "2a", 0.2064, 0.3754, 0.4618], ["O", "2a", 0.2269, 0.979, 0.0359], ["O", "2a", 0.2553, 0.5065, 0.2223], ["O", "2a", 0.2469, 0.9033, 0.7091], ["O", "2a", 0.3517, 0.076, 0.7856], ["O", "2a", 0.3634, 0.2614, 0.7338], ["O", "2a", 0.4564, 0.5155, 0.5623], ["O", "2a", 0.455, 0.435, 0.0198], ["O", "2a", 0.479, 0.1921, 0.0709], ["O", "2a", 0.4942, 0.7748, 0.5459]], "relaxed_in": "r²SCAN", "starting_structure": "a measured one from the Crystallography Open Database"}, "values": {"host_band_gap_eV": 7.49, "stable_charges": [0, -1, -2], "transition_levels": [{"charges": "0/-1", "above_valence_band_eV": null, "below_conduction_band_eV": null}, {"charges": "-1/-2", "above_valence_band_eV": 2.91, "below_conduction_band_eV": 4.57, "kind": "hole localised at the defect"}], "formation_energy_with_fermi_level_at_valence_band_top_eV": {"0": 4.3, "-1": 4.72, "-2": 7.64}, "formation_energy_with_fermi_level_in_mid_gap_eV": 0.15, "growth_for_these_energies": {"favours_the_defect": "most", "chemical_potentials_from_elements_at_0_K_eV": {"Sr": -8.82}, "in_equilibrium_with": ["O₂ gas at 1000 K and 1 bar", "solid P₂O₅ from the Materials Project"]}, "opposite_growth": {"chemical_potentials_from_elements_at_0_K_eV": {"Sr": -6.52}, "in_equilibrium_with": ["elemental P", "solid SrP₂O₆ from the Materials Project"], "adds_to_formation_energy_eV": 2.3}, "unpaired_electrons": {"0": 0, "-1": 1, "-2": 0}, "capture_of_a_carrier": {"charge_before": -1, "captures": "electron", "zero_phonon_line_eV": 4.57, "relaxation_energy_eV": 1.69, "mean_phonon_energy_meV": 91, "huang_rhys_factor": null, "classical_barrier_to_nonradiative_capture_eV": 1.24, "emission_peak_if_radiative_eV": 2.89, "emission_width_at_300_K_eV": 0.95}}, "ground_state": {"method": "r²SCAN", "program": "our DFT code", "energy_above_hull_meV_per_atom": 0, "magnetic_order": "none"}, "notes_on_the_results": {"notes": ["Charges from +2 to −2 were calculated, in a supercell of 100 atoms whose images lie 8.7 Å apart. There, at one mean-value k-point, away from Γ, VASP relaxed 54 defect structures with PBEsol, and then, with r²SCAN, the best at each charge that the defect held. A relaxation stops, often at its first step in the second functional, once it is predicted to gain under 4 meV more in the first or 8 meV in the second, and that gain is counted. One that runs out of steps may have up to 50 meV left. The size correction (after Kumagai and Oba) uses a static permittivity of 5.6 to 7.1 by axis. Of two sites it is on the one that is lowest at a charge of −2, by 0.45 eV in PBEsol. Its other charges were started only there, and on another site its levels may differ.", "Aligned by the mean electrostatic potential, HSE06's valence-band top lies 0.85 eV below r²SCAN's, and its conduction-band bottom 0.37 eV above r²SCAN's, whose gap is 6.26 eV with the supercell's settings. Unless it is said below, a deep level stays put while those edges move, so its depth changes by that edge's shift.", "The level (0/−1) isn't settled, since if the localised hole comes out too deep, it comes out too near the valence band. The crossing (0/−2) doesn't depend on that, and lies 1.67 eV above the valence-band top. At the level (−1/−2) the hole is localised on a single O (one with 1 P and 1 Sr neighbours). Its energy is taken from the orbital that it empties, in the distorted cell with that orbital filled, since r²SCAN would spread it out, and moves with the valence-band top from r²SCAN to HSE06.", "At a charge of −2, one O atom nearby moves 1.0 Å towards the site, and then has 2 P at 1.55 to 1.61 Å, while 4 other O atoms move 0.5 to 0.8 Å. At a charge of 0, one O atom nearby moves 2.3 Å towards the site, and then has 1 P at 1.45 Å, while one other O atom moves 2.1 Å, and two O have formed a bond of 1.49 Å. At a charge of −1 the defect has the localised hole. 73% of its orbital is on one O, with 23% on another O nearby. The first O's bond to P, of 1.47 Å, lengthens by 0.07 Å, and its bond to Sr, of 2.96 Å, lengthens by 0.52 Å. The O moves 0.29 Å relative to those neighbours.", "At a charge of −1 the defect can capture an electron from the conduction-band bottom, which frees 4.57 eV. The atoms then move, by 4.6 amu^½ Å in mass-weighted distance, and give 1.69 eV to phonons, so the emission peaks at 2.89 eV. Of that relaxation, 0.41 eV is the correction for the cell's size, mostly for the ions' polarisation beyond it. The motion and its forces are only those within the cell. By the forces that set off that motion, the phonons' mean energy is 91 meV, and so the Huang–Rhys factor is 19. That makes the band 0.92 eV wide at half its height in the cold, and 0.95 eV at 300 K. The two states' parabolas cross 1.2 eV up, which is the classical barrier to capture without light. Any error in HSE06's gap passes into these energies. Stiff modes rule the phonons' mean energy, and far softer ones the atoms' motion, so that Huang–Rhys factor can't be trusted. The electron is taken from its band's edge, though by this method it first traps itself in this crystal, by 1.99 eV, which would lower the zero-phonon line by as much. In our tests in GaN, this method's emission peaks were 0.15 to 0.9 eV too low.", "At a charge of +2 and 0 at least one starting structure didn't settle, or rearranged the whole cell, and is left out. At a charge of 0 or above, the vacancy's holes can bond the anions around it in many ways. So further starting structures brought those anions together, or moved one towards the empty site. The most promising new structures, if any, were also relaxed in r²SCAN, and count where it finds them clearly lower. A still lower one isn't ruled out.", "These further numbers aren't settled. A state at a charge of +1 isn't counted, since this method can't put a further, loosely held hole on the same footing as the trapped first one. If it is counted, then by r²SCAN's own states, at +2, +1, 0, −1 and −2, without the trapped one, (+1/0) lies 0.00 eV above the valence-band top. A carrier in a wide orbital is counted from its band edge there, and moves with it from r²SCAN to HSE06. The energy of so spread a hole depends on the cell. At its one k-point, the perfect crystal's highest filled level lies 0.01 eV below the valence-band top.", "By this method a hole also traps itself in the perfect crystal, by 1.26 eV, so no more than the rest of its depth binds it to the defect.", "These numbers aren't settled, and are only for information. Counted from the valence-band top, the runs put the level (0/−1) at 0.42 eV.", "O₂ is taken as no richer than at 1000 K and 1 bar, and all else is at 0 K. With the Fermi level less than 3.67 eV below the conduction-band bottom its energy is below zero, so it would form until it had pushed the Fermi level back.", "The charge −1 may not be stable, since its hole moves with a band edge that may lie far beyond HSE06's. Only the nearest neighbours are listed, so longer bonds may be left out. HSE06 often makes so wide a gap too narrow, by a few tenths of an eV or, in the widest, by over 2 eV, so levels may lie further from one edge or both than is given, and one just inside the true gap may be missed. The edges' error also passes into the formation energies of charged states, and of those with a shallow or localised carrier."]}, "run_times": {"this_property": ["Our DFT code, r²SCAN single point (50 atoms, 20 k-points): 15 s on 16 vCPUs (AMD EPYC).", "Our DFT code, HSE06 single point with band energies (50 atoms, 12 k-points, bands at 1 k-point): 4.1 min on 32 vCPUs (AMD EPYC).", "Our DFT code, r²SCAN single point with band energies (50 atoms, 32 k-points, bands at 4 k-points): 25 s on 16 vCPUs (AMD EPYC).", "Our DFT code, r²SCAN DFPT Γ-point phonons, permittivity and Born charges with their ground state (50 atoms, 20 k-points, further k-points of its own for the field's response): 7.2 min on 16 vCPUs (AMD EPYC).", "pydefect, finite-size charge corrections, 41 runs: 2 to 4 s each on 4 vCPUs, summing to 1.8 min.", "Its runs, timed or not, include those on the perfect crystal, and any on an element, but not those behind its hull of competing phases."]}}